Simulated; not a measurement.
{"formula": "Cs3LiPu2Cl9", "space_group": "P-3m1", "property": "magnetic ground state among collinear orders", "method": {"name": "r²SCAN+rVV10", "program": "dft", "known_error": "On compounds of Ce, Yb and the actinides in our tests, it told rightly whether a magnet has a net moment or is an antiferromagnet in 29 of 41, and gave moments to 30 of 43 that have no magnetic order."}, "notes": ["The moments are spins alone, and a site's is that within a sphere whose radius is about 0.4 of its atom's shortest bond.", "The values with spin–orbit coupling rest on a further run, with no atom moved and the spins started along c. All the others leave it out. A small change in an actinide's spin doesn't show that the coupling matters little.", "The polarisation is averaged over about 0.1 eV.", "A partly filled 5f shell has several states in r²SCAN, and a calculation can end in one that is up to 0.1 eV per atom above the lowest, with another gap and another ranking of the magnetic orders. In our tests, r²SCAN's volumes for metals with moments on plutonium ran from 6% too small to 10% too large. In our tests, r²SCAN put plutonium's dihalides, Pu₂Cl₅ and Pu₂Br₅ 50 to 150 meV per atom below mixtures of the metal and the trihalide. That is doubtful, since a study of the phase diagram of Pu and PuCl₃ found no lower chloride (Los Alamos report LADC-5728).", "The moments on plutonium are the spins alone, without the orbital moment, which opposes the spin and is usually as large or larger. The real moments on plutonium, and their order, may be quite different, and in many such metals they vanish. With five 5f electrons plutonium's real moment is about 1 μB at most, and with six it is zero, so a larger spin here doesn't mean a larger real moment.", "Without a U, r²SCAN+rVV10 can turn an insulating oxide or halide with moments into a metal.", "r²SCAN+rVV10 can give a metal moments that are too large, or that the real one lacks, and can choose the wrong order."], "caution": "Some of these results are doubtful; see the notes after them.", "structure": {"cell": {"a": 7.576, "c": 9.314}, "sites": [["Cs", "1a", 0, 0, 0], ["Cs", "2d", "1/3", "2/3", 0.3412], ["Li", "1b", 0, 0, 0.5], ["Pu", "2d", "1/3", "2/3", 0.8133], ["Cl", "3e", 0.5, 0, 0], ["Cl", "6i", 0.1584, 0.8416, 0.6594]], "relaxed_in": "r²SCAN+rVV10", "starting_structure": "a calculated one from the Alexandria database"}, "values": {"magnetic_order": "ferromagnetic", "kind_of_order_is_decided_in_this_method": false, "net_moment_μB_per_formula_unit": 11.0, "magnetisation_T": 0.28, "site_moments_μB": {"Pu": 5.03}, "spin_polarisation_at_fermi_level_percent": 100, "whole_band_gap_of_the_insulating_spin_eV": 5.95, "with_spin_orbit": {"sizes_of_spin_moments_μB": {"Pu": 4.87}, "net_spin_moment_μB_per_formula_unit": 10.72}, "without_it_on_the_same_k_points": {"sizes_of_spin_moments_μB": {"Pu": 5.03}, "net_spin_moment_μB_per_formula_unit": 11.0}, "list_of_orders_from_another_structure_or_filling": [{"order": "parallel spins", "energy_meV_per_magnetic_atom": 0}, {"order": "spins opposed in 1/3 of the Pu–Pu pairs at 5.59 Å, all at 7.27 Å and none at 7.30 Å", "energy_meV_per_magnetic_atom": 0.1}, {"order": "spins opposed in none of the Pu–Pu pairs at 5.59 Å, all at 7.27 Å and all at 7.30 Å", "energy_meV_per_magnetic_atom": 0.3}, {"order": "spins opposed in 2/3 of the Pu–Pu pairs at 5.59 Å, all at 7.27 Å and none at 7.30 Å", "energy_meV_per_magnetic_atom": 15.4}, {"order": "spins opposed in all of the Pu–Pu pairs at 5.59 Å, all at 7.27 Å and all at 7.30 Å", "energy_meV_per_magnetic_atom": 42}]}, "ground_state": {"method": "r²SCAN+rVV10", "program": "dft", "energy_above_hull_meV_per_atom": 0}, "notes_on_the_results": {"notes": ["By their coarse meshes of k-points, the list's energies can be several meV off.", "The runs in the list of orders had another structure, spin state or filling of the orbitals than the ground state, so their energies don't measure the coupling of its spins.", "The magnetic order is undecided, since the lowest states are too close to rank with confidence. One of them has opposed spins and no net moment, and the values are for another. The pairs that Cl bridges at over 140° are Pu–Cl–Pu at 5.59 Å (180°).", "No state is clearly lower than this one, of those found from 16 collinear starts. The list's distances and energies, per Pu, are from rougher runs with fewer k-points, on one structure close to the final one. With the two compared states relaxed and with the full k-points, the best other state (spins opposed in 1/3 of the pairs at 5.59 Å, all at 7.27 Å and half at 7.30 Å) lies 0.1 meV per Pu lower. That is so slight that parallel spins are shown by convention. The list leaves out further states, from +15.8 up.", "Parallel spins gain 87 meV per Pu on leaving the crystal's symmetry, under which the electrons share a degenerate level's orbitals equally. That comes from filling some of those orbitals rather than others, together with the distortion, and mostly from the filling if the atoms hardly move.", "Spin–orbit coupling, which the search of orders leaves out, splits an f shell's levels by itself, so the real crystal may gain nothing by distorting.", "A distortion to a lower symmetry strains the crystal by up to 0.4% and shifts atoms by up to 0.02 Å, which is averaged out in the structure that is given.", "The ground state's Fermi level lies about 0.2 eV above a gap of about 0.4 eV, with 1 electron between them for every 15 atoms. It is a half-metal, with its gap in the minority spin. DFT can miss strong correlation in the 5f bands of plutonium, so the real states at the Fermi level may be quite different."]}}